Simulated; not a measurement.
{"formula": "Ba2VN3", "space_group": "Cmce", "property": "Seebeck coefficient against doping and temperature", "of": {"carriers": "holes"}, "method": {"name": "Boltzmann equation at a constant relaxation time, on r²SCAN's bands with spin–orbit coupling", "program": "The DFT code and BoltzTraP2 26.3.1", "known_error": "In our only tests with gaps over 1 eV in r²SCAN, on three oxides and TiCoSb, whose gaps reach 2.2 eV, it fell short of all 14 measured coefficients, typically by a third. Our checks add no k-points between the lines that a note describes, so a value can occasionally be off by several times what they show, above all where many bands cross near an edge, as in a supercell."}, "notes": ["Each mass is that of one parabolic band with as many holes and the same conductivity or Seebeck coefficient.", "The values without an axis are for grains of all orientations side by side.", "While one sign of carrier conducts, the coefficient depends on how the relaxation time changes with energy, and not on its length. The second set of values has scattering in proportion to the density of states, which in doped crystals missed measurements by more, nearly always falling short, and sometimes had the wrong sign.", "Doping only moves the Fermi level in the static crystal's bands, which is crude at 10²¹ per cm³. Phonon drag and polarons are left out, and whether the crystal can be so doped or so heated isn't calculated.", "The remaining notes are on the crystal's structure and ground state.", "The gap in r²SCAN is typically 20 to 30% too narrow, by our tests."], "caution": "The crystal's structure or ground state is in some doubt; see the notes after the results.", "values": {"net_doping_per_cm3": [1e+18, 1e+19, 1e+20, 1e+21], "seebeck_coefficient_microvolt_per_K": {"300 K": [564, 367, 183, 82], "600 K": [691, 494, 302, 146], "900 K": [768, 570, 374, 195]}, "seebeck_coefficient_with_scattering_by_density_of_states_microvolt_per_K": {"300 K": [503, 306, 123, -15], "600 K": [601, 403, 209, 40], "900 K": [673, 475, 278, 98]}, "seebeck_coefficient_by_axis_microvolt_per_K": {"a": {"300 K": [568, 371, 188, 83], "600 K": [695, 497, 305, 146], "900 K": [775, 577, 381, 202]}, "b": {"300 K": [564, 368, 186, 104], "600 K": [710, 513, 322, 169], "900 K": [781, 583, 387, 202]}, "c": {"300 K": [557, 360, 174, 51], "600 K": [663, 465, 272, 110], "900 K": [738, 540, 344, 166]}}, "conductivity_over_relaxation_time_1e18_per_ohm_m_s": {"300 K": [0.015, 0.15, 1.4, 9.7], "600 K": [0.01, 0.1, 0.99, 7.5], "900 K": [0.007, 0.07, 0.68, 5.8]}, "conductivity_over_relaxation_time_by_axis_1e18_per_ohm_m_s": {"a": {"300 K": [0.019, 0.19, 1.8, 13], "600 K": [0.014, 0.14, 1.3, 10], "900 K": [0.0093, 0.093, 0.91, 7.7]}, "b": {"300 K": [0.013, 0.13, 1.2, 8.9], "600 K": [0.0095, 0.094, 0.92, 7.6], "900 K": [0.0069, 0.069, 0.68, 6.0]}, "c": {"300 K": [0.014, 0.14, 1.3, 6.8], "600 K": [0.0082, 0.081, 0.76, 4.9], "900 K": [0.0048, 0.047, 0.46, 3.5]}}, "undoped_seebeck_coefficient_microvolt_per_K": {"900 K": -609}, "undoped_seebeck_coefficient_with_scattering_by_density_of_states_microvolt_per_K": {"900 K": -824}, "undoped_seebeck_coefficient_by_axis_microvolt_per_K": {"a": {"900 K": -821}, "b": {"900 K": 97}, "c": {"900 K": -236}}, "undoped_conductivity_over_relaxation_time_1e18_per_ohm_m_s": {"900 K": 0.00012}, "undoped_conductivity_over_relaxation_time_by_axis_1e18_per_ohm_m_s": {"a": {"900 K": 0.00026}, "b": {"900 K": 5.2e-05}, "c": {"900 K": 4.9e-05}}, "undoped_carriers_of_each_sign_per_cm3": {"900 K": 3900000000000000.0}, "fermi_level_below_the_valence_band_top_eV": {"300 K": [-0.1, -0.04, 0.03, 0.15], "600 K": [-0.28, -0.16, -0.04, 0.11], "900 K": [-0.5, -0.32, -0.14, 0.05]}, "conductivity_mass_in_electron_masses": {"300 K": [1.8, 1.9, 1.9, 2.9], "600 K": [2.7, 2.7, 2.8, 3.8], "900 K": [4.0, 4.0, 4.1, 4.9]}, "seebeck_mass_in_electron_masses": {"300 K": [1.7, 1.7, 1.8, 2.9], "600 K": [2.3, 2.3, 2.4, 2.9], "900 K": [2.8, 2.8, 2.8, 3.1]}, "highest_power_factor_over_relaxation_time_1e10_W_per_m_K2_s": {"300 K": 6.5, "600 K": 16, "900 K": 22}, "doping_at_that_power_factor_per_cm3": {"300 K": 1e+21, "600 K": 1e+21, "900 K": 1e+21}, "seebeck_coefficient_at_that_power_factor_microvolt_per_K": {"300 K": 82, "600 K": 146, "900 K": 195}, "with_a_coefficient_of_at_least_100_microvolt_per_K": {"highest_power_factor_over_relaxation_time_1e10_W_per_m_K2_s": {"300 K": 5.4}, "doping_at_that_power_factor_per_cm3": {"300 K": 4e+20}, "seebeck_coefficient_at_that_power_factor_microvolt_per_K": {"300 K": 101}}, "gap_of_these_bands_eV": 1.78}, "structure": {"cell": {"a": 5.885, "b": 11.576, "c": 12.998}, "sites": [["Ba", "8f", 0, 0.0558, 0.1456], ["Ba", "8f", 0, 0.1411, 0.5775], ["V", "8f", 0, 0.245, 0.3321], ["N", "8e", 0.25, 0.277, 0.25], ["N", "8f", 0, 0.0961, 0.3658], ["N", "8f", 0, 0.1665, 0.9426]], "relaxed_in": "r²SCAN", "starting_structure": "a calculated one from the Materials Project"}, "ground_state": {"method": "r²SCAN", "program": "dft", "energy_above_hull_meV_per_atom": 0, "magnetic_order": "none"}, "notes_on_the_results": {"notes": ["The bands have a gap of 1.78 eV, against a gap of 1.78 eV without spin–orbit coupling.", "The sums count the calculated bands' states within 1.2 eV of the band edges, with BoltzTraP2's limit on the Fermi function's argument (fd._FD_XMAX) set to 60. For the second set, our script finds the mean squared velocity at each energy in bins of 0.005 meV, on up to eight randomly shifted k-meshes.", "BoltzTraP2 interpolated the bands from 224 k-points that symmetry leaves distinct, and misses further points near the edges by about 1 meV. The crystal's lattice planes lie up to 13.0 Å apart, so each k-point near a band edge was put on a line of 12 across the zone, at right angles to those planes. As a check, the sums were repeated with lines of half as many, and with a Fourier series that is smoother from one line to the next, each time with other random shifts. That changes the given tables of Seebeck coefficients and conductivities by 5% or less, with a coefficient's size taken as at least 86 μV/K and at most 500.", "The undoped values hang on the gap, and the coefficient above all on the assumption that electrons and holes have the same relaxation time. At 900 K they hold only for a perfect crystal, since a real one's defects can outnumber so few carriers. At 300 and 600 K so few carriers cross the gap that they aren't given.", "The highest power factor is sought among the dopings of 10¹⁷ to 10²¹ per cm³ that give the coefficient the carriers' own sign, and leave the Fermi level within 0.5 eV of the gap. At 300, 600 and 900 K it is still rising at one of those limits. At 300 K its coefficient is under 100 μV/K in size, so the carriers' own conduction of heat would leave a poor thermoelectric.", "The remaining notes are on the crystal's structure and ground state.", "Learned potentials relaxed some other structures of this formula and put them higher, and DFT didn't calculate them, so one may still be lower."]}, "run_times": {"this_property": ["r²SCAN+SOC single point with band energies, 3 runs (24 atoms, 24 k-points): from 31 s (bands at 28 k-points) to 54 s (bands at 61 k-points) on 16 vCPUs (AMD EPYC), summing to 2.1 min.", "r²SCAN+SOC single point with band energies (24 atoms, 24 k-points, bands at 120 k-points): 3.3 min on 16 vCPUs (Intel Xeon).", "BoltzTraP2, band interpolation and Boltzmann transport, 3 runs (24 atoms, 18 bands): from 15 s (164 irreducible k-points) to 18 s (224 irreducible k-points) on 4 vCPUs (AMD EPYC), summing to 49 s.", "Together these used 90 vCPU-minutes."]}}